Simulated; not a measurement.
{"series": "P in place of Si at the grain boundaries of NiSi (MnP type)", "what_changes": "the boundary", "about": "These values are gathered from the members' own records, and the series may have further members that aren't given here. A pair of members is compared in the methods that have both. The methods disagree on it if two put it in opposite orders, each by more than any stated margin, and it's otherwise too close to tell if one is within that margin. Signs are counted likewise. A percentage is null where the mean size is within the margin. Agreement between methods doesn't show that they're right.", "quantities": [{"quantity": "segregation energy, in eV: the guest's lowest form at the boundary less its lowest in the bulk, so negative where it's bound", "methods_and_checks": ["r²SCAN relaxations, from a learned potential's search, with the other methods as single points on those structures, scaled to their own lattices. They're at 0 K, with one guest in a small periodic cell. A guest is kept to its named sort of site, in the bulk too, though it may prefer another. In our tests on 6 cases in conducting compounds, twice the area moved the lowest segregation energy by 0.03 eV on average (3% of the mean size, and at most 0.05 eV), and the change in the work of separation by 0.02 eV on average (2% of the mean size, and at most 0.03 eV). Harder searches on other potentials found a form over 0.05 eV lower, in the bulk or at the boundary, in 1 of 20 random cases, and on the faces in 1 of 20. The wider cells were of NiAl, RuAl and TiN, the searches were in those, ZrN and TaN, and neither had a silicide or an antisite. Too few measurements could be compared to pass or fail our segregation energies in conducting compounds. Against the only one, a loosely measured free energy in NiAl, r²SCAN bound the guest too strongly, by 438% of the measured size."], "members": [{"member": "(011) twin boundary", "r²SCAN": -0.11, "PBEsol": -0.1, "RPBE": -0.09}, {"member": "(101) twin boundary", "r²SCAN": -0.2, "PBEsol": -0.21, "RPBE": -0.19}, {"member": "(110) twin boundary", "r²SCAN": -0.1, "PBEsol": -0.07, "RPBE": -0.08}, {"member": "(111) twin boundary", "PBEsol": -0.38, "RPBE": -0.35}]}, {"quantity": "change in the ideal work of separation, in eV for each guest, when the boundary is parted into two free faces, with the guest in its lowest form on or just under either face", "methods_and_checks": ["r²SCAN relaxations, from a learned potential's search, with the other methods as single points on those structures, scaled to their own lattices. They're at 0 K, with one guest in a small periodic cell. A guest is kept to its named sort of site, in the bulk too, though it may prefer another. In our tests on 6 cases in conducting compounds, twice the area moved the lowest segregation energy by 0.03 eV on average (3% of the mean size, and at most 0.05 eV), and the change in the work of separation by 0.02 eV on average (2% of the mean size, and at most 0.03 eV). Harder searches on other potentials found a form over 0.05 eV lower, in the bulk or at the boundary, in 1 of 20 random cases, and on the faces in 1 of 20. The wider cells were of NiAl, RuAl and TiN, the searches were in those, ZrN and TaN, and neither had a silicide or an antisite. Too few measurements could be compared to pass or fail our changes to cohesion in conducting compounds. r²SCAN had the right sign for 0 of 2 guests that mechanical tests find to strengthen NiAl's boundaries, or for 2 of 2 with the guest left where the cut finds it. No other compound was checked."], "members": [{"member": "(011) twin boundary", "r²SCAN": -0.71, "PBEsol": -0.65, "RPBE": -0.7}, {"member": "(101) twin boundary", "note": "So its faces are metastable, and the value of a guest that disturbs them is unsure by up to about 1.3 eV.", "r²SCAN": -0.91, "PBEsol": -0.76, "RPBE": -0.88}, {"member": "(110) twin boundary", "note": "So its faces are metastable, and the value of a guest that disturbs them is unsure by up to about 0.3 eV.", "r²SCAN": -0.73, "PBEsol": -0.69, "RPBE": -0.73}, {"member": "(111) twin boundary"}]}]}